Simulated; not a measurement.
{"formula": "Sc2As", "space_group": "P-62m", "property": "orbital make-up of the electronic states", "method": {"name": "r²SCAN, with Löwdin's projections of the states", "program": "our DFT code", "known_error": "In our tests on 61 crystals, our DFT code and VASP agreed within 0.05 eV on a centre and 1 point on a share nine times in ten, but another choice of orbitals often changes a share by 10 to 60% of itself, and typically moves a centre by 0.1 eV, or by 0.3 for an early metal's d and 0.7 for a metal's p."}, "notes": ["Our DFT code projects the states on free atoms' orbitals, made orthogonal by Löwdin's method, and our own script averages over energy, so counts and shares are approximate.", "A shell's centre is the mean energy of the middle 80% of its filled states, over all its element's atoms, and its marks are the means around their 10% and 90% points. Its count includes its share of the bonds, so a formally empty shell has one too.", "Energies are from the Fermi level, and states are counted down to −17 eV. A shell may have gaps between its marks, so its centre is a mean and needn't be a level. Weight in a distant band can pull a mark far out, and the centre too.", "Densities of states are of both spins, and are converged to about 5%, except beside narrow peaks and in dips. Those at the Fermi level are averaged over about 0.1 eV, so beside a steep edge they take in its tail.", "The rest of the states lies in shells that aren't named, such as most elements' outer s, or in no orbital, as between the atoms. Most metals' empty p shells aren't projected on, so their neighbours' counts and shares take in part of that weight.", "The d shell of Sc is wide enough to take in part of the neighbours' states, so its weight in the filled states and at the Fermi level can be too high."], "caution": "The crystal's structure or ground state is in some doubt; see the notes after the results.", "structure": {"cell": {"a": 7.305, "c": 3.879}, "sites": [["Sc", "3f", 0.4056, 0, 0], ["Sc", "3g", 0.743, 0, 0.5], ["As", "1a", 0, 0, 0], ["As", "2d", "1/3", "2/3", 0.5]], "relaxed_in": "r²SCAN", "starting_structure": "a calculated one from the Alexandria database"}, "values": {"filled_shells": {"Sc 3d": {"electrons_per_atom": 2.0, "centre_eV": -1.69, "lower_mark_eV": -5.7, "upper_mark_eV": -0.2}, "As 4s": {"electrons_per_atom": 1.5, "centre_eV": -11.65, "lower_mark_eV": -12.1, "upper_mark_eV": -10.6}, "As 4p": {"electrons_per_atom": 4.0, "centre_eV": -3.73, "lower_mark_eV": -5.0, "upper_mark_eV": -2.6}}, "states_at_the_fermi_level_per_eV_per_atom": 0.49, "mean_states_per_eV_per_atom_in_ranges_from_the_fermi_level": {"−1.5 to 0 eV": 0.67, "−0.3 to 0 eV": 0.69, "0 to 0.3 eV": 0.68, "0 to 1.5 eV": 0.82}, "shares_at_the_fermi_level_percent": {"Sc 3d": 88, "As 4p": 3, "the rest": 9}, "states_at_the_fermi_level_per_eV_per_atom_of_its_element": {"Sc 3d": 0.64, "As 4s": 0.004, "As 4p": 0.041}}, "ground_state": {"method": "r²SCAN", "program": "our DFT code", "energy_above_hull_meV_per_atom": 25, "magnetic_order": "ferromagnetic"}, "notes_on_the_results": {"notes": ["Within 1.5 eV of the Fermi level the density of states, per eV and atom and averaged over about 0.1 eV, is highest (1.20) at −0.50 eV. It stays above half of that from −0.83 to −0.08 eV. Within 1.5 eV of the Fermi level it is lowest (0.018) at the lower end of that range.", "The remaining notes are on the crystal's structure and ground state.", "Another structure of this formula, one built by analogy with a form of Sc₂Sb, in space group P4/nmm, lies 23 meV per atom below the crystal.", "DFT often gives a metal weak moments that the real one lacks, so this one's may not be real."]}, "run_times": {"this_property": ["Our DFT code, r²SCAN single point with density of states (9 atoms, 324 k-points, 2,057-point k-mesh for the density of states, spin-polarised): 95 s on 16 vCPUs (Intel Xeon)."]}}